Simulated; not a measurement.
{"formula": "Cs3Mo6O2(PO4)2(P2O7)4", "space_group": "P-1", "property": "band gap", "method": {"name": "HSE06, without phonons or spin–orbit coupling", "program": "dft", "known_error": "In our tests HSE06 and r²SCAN disagreed on which magnets are half-metals, as on Co₂MnSi and Co₂FeSi, and we have no test of one spin's gap against measurement."}, "notes": ["HSE06 exaggerates a metal's splitting of the spins, and can make a half-metal of one that really has no such gap, or no moments.", "The calculation keeps the crystal's symmetry, so it could miss a gap that needs orbitals or charges to order, or atoms to pair.", "Spin–orbit coupling, which is left out, can open a gap in a partly filled 4d or 5d shell.", "An atomic sphere holds only a third to three quarters of a 4d or 5d ion's spin.", "The remaining notes are on the crystal's structure and ground state.", "r²SCAN+U can choose the wrong magnetic order, or give one to a crystal that really has none."], "caution": "The crystal's structure or ground state is in some doubt; see the notes after the results.", "structure": {"cell": {"a": 6.473, "b": 9.554, "c": 14.324, "alpha": 89.86, "beta": 91.44, "gamma": 105.96}, "sites": [["Cs", "1a", 0, 0, 0], ["Cs", "2i", 0.0381, 0.3752, 0.2842], ["Mo", "2i", 0.2648, 0.3351, 0.6126], ["Mo", "2i", 0.2832, 0.3697, 0.8639], ["Mo", "2i", 0.3794, 0.0407, 0.2499], ["P", "2i", 0.157, 0.0461, 0.7467], ["P", "2i", 0.2598, 0.7171, 0.1129], ["P", "2i", 0.286, 0.7648, 0.4105], ["P", "2i", 0.4883, 0.7195, 0.9388], ["P", "2i", 0.4945, 0.7032, 0.5753], ["O", "2i", 0.0237, 0.6326, 0.1033], ["O", "2i", 0.0539, 0.674, 0.4127], ["O", "2i", 0.071, 0.0558, 0.2447], ["O", "2i", 0.175, 0.128, 0.6535], ["O", "2i", 0.2129, 0.1489, 0.8313], ["O", "2i", 0.2572, 0.3947, 0.7352], ["O", "2i", 0.2888, 0.8509, 0.1716], ["O", "2i", 0.2952, 0.2848, 0.4753], ["O", "2i", 0.3021, 0.9436, 0.7474], ["O", "2i", 0.3224, 0.9144, 0.3685], ["O", "2i", 0.3354, 0.3178, 0.0019], ["O", "2i", 0.3362, 0.7743, 0.0101], ["O", "2i", 0.3472, 0.5491, 0.573], ["O", "2i", 0.3456, 0.5921, 0.8853], ["O", "2i", 0.3667, 0.7983, 0.5181], ["O", "2i", 0.3914, 0.6145, 0.1439], ["O", "2i", 0.4172, 0.6699, 0.3697], ["O", "2i", 0.4191, 0.1505, 0.1218], ["O", "2i", 0.4653, 0.237, 0.3268]], "relaxed_in": "r²SCAN+U (U = 2.7 eV on Mo)", "starting_structure": "a measured one from the Crystallography Open Database"}, "values": {"band_gap_eV": 0.0, "gap_of_one_spin_eV": 5.01, "sizes_of_the_largest_moments_within_atomic_spheres_μB": {"Mo": 1.43, "O": 0.17}}, "ground_state": {"method": "r²SCAN+U", "program": "dft", "energy_above_hull_meV_per_atom": 0, "band_gap_eV": 0.0, "magnetic_order": "ferromagnetic", "kind_of_order_is_decided_in_this_method": false}, "notes_on_the_results": {"notes": ["It is a half-metal in HSE06: the minority spin has a gap of 5.01 eV, with the Fermi level about 3.3 eV above the gap's lower edge.", "In r²SCAN+U it is a half-metal too.", "The remaining notes are on the crystal's structure and ground state.", "The magnetic order is undecided, since the lowest states are too close to rank with confidence.", "The ground state's Fermi level lies about 0.2 eV below a gap of about 0.6 eV, with 1 hole between them for every 57 atoms.", "The crystal comes out as a metal with its U, which suits insulators: a U favours moments, and an order of charges or orbitals that would open a gap can be missed."]}, "run_times": {"this_property": ["HSE06 single point with band energies, 2 runs (57 atoms, 8 k-points, bands at 6 k-points, spin-polarised): 90 s to 2.1 min each on 32 vCPUs (AMD EPYC).", "PBEsol+U single point, 5 runs (57 atoms, 6 k-points, spin-polarised): 7 to 15 s each on 16 vCPUs (AMD EPYC), summing to 58 s.", "PBEsol+U search for the lowest filling of the orbitals (57 atoms, 6 k-points, spin-polarised, light settings): 3.9 min on 16 vCPUs (AMD EPYC).", "Together these used 3.2 vCPU-hours."]}}